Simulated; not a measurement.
{"formula": "Pd2Pt8Al", "space_group": "Immm", "property": "orbital make-up of the electronic states", "method": {"name": "r²SCAN, with Löwdin's projections of the states", "program": "our DFT code", "known_error": "In our tests on 61 crystals, our DFT code and VASP agreed within 0.05 eV on a centre and 1 point on a share nine times in ten, but another choice of orbitals often changes a share by 10 to 60% of itself, and typically moves a centre by 0.1 eV, or by 0.3 for an early metal's d and 0.7 for a metal's p."}, "notes": ["Our DFT code projects the states on free atoms' orbitals, made orthogonal by Löwdin's method, and our own script averages over energy, so counts and shares are approximate.", "A shell's centre is the mean energy of the middle 80% of its filled states, over all its element's atoms, and its marks are the means around their 10% and 90% points. Its count includes its share of the bonds, so a formally empty shell has one too.", "Energies are from the Fermi level, and states are counted down to −12 eV, or −17 for Al 3p. A shell may have gaps between its marks, so its centre is a mean and needn't be a level. Weight in a distant band can pull a mark far out, and the centre too.", "Densities of states are of both spins, and are converged to about 5%, except beside narrow peaks and in dips. Those at the Fermi level are averaged over about 0.1 eV, so beside a steep edge they take in its tail.", "The rest of the states lies in shells that aren't named, such as most elements' outer s, or in no orbital, as between the atoms. Most metals' empty p shells aren't projected on, so their neighbours' counts and shares take in part of that weight.", "These states are calculated without spin–orbit coupling, which would split Pt 5d."], "values": {"filled_shells": {"Pd 4d": {"electrons_per_atom": 9.2, "centre_eV": -2.78, "lower_mark_eV": -5.2, "upper_mark_eV": -0.8}, "Pt 5d": {"electrons_per_atom": 8.9, "centre_eV": -3.39, "lower_mark_eV": -6.0, "upper_mark_eV": -0.9}, "Al 3p": {"electrons_per_atom": 2.1, "centre_eV": -5.2, "lower_mark_eV": -7.7, "upper_mark_eV": -1.7}}, "states_at_the_fermi_level_per_eV_per_atom": 0.84, "mean_states_per_eV_per_atom_in_ranges_from_the_fermi_level": {"−1.5 to 0 eV": 1.27, "−0.3 to 0 eV": 0.85, "0 to 0.3 eV": 0.92, "0 to 1.5 eV": 0.5}, "shares_at_the_fermi_level_percent": {"Pt 5d": 72, "Pd 4d": 18, "Al 3p": 1, "the rest": 10}, "states_at_the_fermi_level_per_eV_per_atom_of_its_element": {"Pd 4d": 0.82, "Pt 5d": 0.83, "Al 3p": 0.11}}, "structure": {"cell": {"a": 3.838, "b": 7.76, "c": 11.649}, "sites": [["Pd", "4i", 0, 0, 0.1546], ["Pt", "4g", 0, 0.2512, 0], ["Pt", "4j", 0.5, 0, 0.3368], ["Pt", "8l", 0, 0.2492, 0.3349], ["Al", "2c", 0.5, 0.5, 0]], "relaxed_in": "r²SCAN", "starting_structure": "a calculated one from the Alexandria database"}, "ground_state": {"method": "r²SCAN", "program": "our DFT code", "energy_above_hull_meV_per_atom": 81, "magnetic_order": "none"}, "notes_on_the_results": {"notes": ["Within 1.5 eV of the Fermi level the density of states, per eV and atom and averaged over about 0.1 eV, is highest (1.79) at −1.25 eV. Within 1.5 eV of the Fermi level it is lowest (0.22) at the upper end of that range."]}, "run_times": {"this_property": ["Our DFT code, r²SCAN single point with density of states (11 atoms, 10×10×10 k-mesh, 19×19×19 k-mesh for the density of states): 2.6 min on 16 vCPUs (Intel Xeon)."]}}